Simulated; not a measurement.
{"formula": "Sc2Pt2Al3Ge", "space_group": "Cm", "property": "orbital make-up of the electronic states", "method": {"name": "r²SCAN, with Löwdin's projections of the states", "program": "our DFT code", "known_error": "In our tests on 61 crystals, our DFT code and VASP agreed within 0.05 eV on a centre and 1 point on a share nine times in ten, but another choice of orbitals often changes a share by 10 to 60% of itself, and typically moves a centre by 0.1 eV, or by 0.3 for an early metal's d and 0.7 for a metal's p."}, "notes": ["Our DFT code projects the states on free atoms' orbitals, made orthogonal by Löwdin's method, and our own script averages over energy, so counts and shares are approximate.", "A shell's centre is the mean energy of the middle 80% of its filled states, over all its element's atoms, and its marks are the means around their 10% and 90% points. Its count includes its share of the bonds, so a formally empty shell has one too.", "Energies are from the Fermi level, and states are counted down to −12 eV, or −17 for Sc 3d, Al 3p, Ge 4s and Ge 4p. A shell may have gaps between its marks, so its centre is a mean and needn't be a level. Weight in a distant band can pull a mark far out, and the centre too.", "Densities of states are of both spins, and are converged to about 5%, except beside narrow peaks and in dips. Those at the Fermi level are averaged over about 0.1 eV, so beside a steep edge they take in its tail.", "The rest of the states lies in shells that aren't named, such as most elements' outer s, or in no orbital, as between the atoms. Most metals' empty p shells aren't projected on, so their neighbours' counts and shares take in part of that weight.", "The d shell of Sc is wide enough to take in part of the neighbours' states, so its weight in the filled states and at the Fermi level can be too high.", "These states are calculated without spin–orbit coupling, which would split Pt 5d."], "values": {"filled_shells": {"Sc 3d": {"electrons_per_atom": 1.8, "centre_eV": -2.29, "lower_mark_eV": -6.1, "upper_mark_eV": -0.4}, "Pt 5d": {"electrons_per_atom": 9.0, "centre_eV": -4.46, "lower_mark_eV": -5.9, "upper_mark_eV": -2.6}, "Al 3p": {"electrons_per_atom": 2.3, "centre_eV": -3.68, "lower_mark_eV": -7.9, "upper_mark_eV": -0.8}, "Ge 4s": {"electrons_per_atom": 1.3, "centre_eV": -9.44, "lower_mark_eV": -11.1, "upper_mark_eV": -3.4}, "Ge 4p": {"electrons_per_atom": 3.0, "centre_eV": -3.93, "lower_mark_eV": -7.2, "upper_mark_eV": -1.1}}, "states_at_the_fermi_level_per_eV_per_atom": 0.24, "mean_states_per_eV_per_atom_in_ranges_from_the_fermi_level": {"−1.5 to 0 eV": 0.42, "−0.3 to 0 eV": 0.25, "0 to 0.3 eV": 0.22, "0 to 1.5 eV": 0.51}, "shares_at_the_fermi_level_percent": {"Sc 3d": 47, "Al 3p": 24, "Pt 5d": 11, "Ge 4p": 7, "Ge 4s": 1, "the rest": 10}, "states_at_the_fermi_level_per_eV_per_atom_of_its_element": {"Sc 3d": 0.45, "Pt 5d": 0.1, "Al 3p": 0.15, "Ge 4s": 0.017, "Ge 4p": 0.14}}, "structure": {"cell": {"a": 9.781, "b": 4.183, "c": 6.676, "beta": 90.56}, "sites": [["Sc", "2a", 0, 0, 0], ["Sc", "2a", 0.1516, 0, 0.5039], ["Pt", "2a", 0.2806, 0, 0.9959], ["Pt", "2a", 0.8662, 0, 0.5053], ["Al", "2a", 0.4357, 0, 0.303], ["Al", "2a", 0.7108, 0, 0.8032], ["Al", "2a", 0.7149, 0, 0.2023], ["Ge", "2a", 0.452, 0, 0.7074]], "relaxed_in": "r²SCAN", "starting_structure": "a calculated one from the Open Quantum Materials Database"}, "ground_state": {"method": "r²SCAN", "program": "our DFT code", "energy_above_hull_meV_per_atom": 59, "magnetic_order": "none"}, "notes_on_the_results": {"notes": ["Within 1.5 eV of the Fermi level the density of states, per eV and atom and averaged over about 0.1 eV, is highest (0.81) at +0.95 eV. Within 1.5 eV of the Fermi level it is lowest (0.21) at +0.20 eV."]}, "run_times": {"this_property": ["Our DFT code, r²SCAN single point with density of states (8 atoms, 486 k-points, 2,890-point k-mesh for the density of states): 54 s on 16 vCPUs (AMD EPYC)."]}}